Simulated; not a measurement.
{"step": "CH3C* → CH3* + C*", "face": "ZrSi₂(021)", "about": "Part of a network of reactions for the thermal atomic layer deposition of ZrSi2 on itself. The slab was cut from the crystal at rev-vdW-DF2's lattice (a = 3.698, b = 14.789, c = 3.674 Å), and is 8.9 Å thick, with its lowest 56% of atoms held and Si outermost. In rev-vdW-DF2 it had the lowest surface energy, by only 2.8%, of 36 endings of 9 low-index faces that aren't polar, each in its smallest cell, at chemical potentials midway between those of the film's equilibria with its two neighbouring solids. In rev-vdW-DF2's tests of this slab with Cl, CO and an adatom, a finer k-mesh than the energies' moved an energy of adsorption by up to 0.02 eV (1.3%), a wider cell (where the site was the same) by 0.03 eV (2.3%), and more held layers by 0.10 eV (7.1%), where the percentages are of those energies' mean size. By rev-vdW-DF2's static energies this ending would take up more Si even at the film's Si-poor limit, so a lone fragment here binds to a face that would probably be partly covered.", "method": "Plane-wave PAW DFT in our DFT code. rev-vdW-DF2 made the structures and vibrations, from starts that learned potentials proposed, and r²SCAN+rVV10, optB88-vdW and RPBE are single points on those structures. optB88-vdW is close kin to rev-vdW-DF2, so their agreement shows little, and RPBE has no dispersion, so it binds large fragments too weakly. A star marks what is adsorbed. Each fragment is alone in its cell on a clean face, where a film that grows is crowded and rough. Energies are electronic, with no zero-point energy unless they say so. The slab is Zr18Si36, with its lowest 30 atoms held, in a cell of 0.92 nm² by 25 Å, with a dipole correction. Its k-mesh is 2×2 shifted for structures and 3×3 for energies, which are extrapolated from a Gaussian smearing of 0.2 eV. Each energy had a search for lower electronic states. rev-vdW-DF2's also tested for a magnet, and the other methods have spin only where it found one. Wavenumbers are with the slab held still, so by the reduced mass the stretch of a bond to one of its atoms is too low, by up to about half where that atom is much the lighter. Reactants and products are each at their lowest found, and apart, from runs that aren't among those timed here. Atoms count as bonded within 1.22 times the sum of their covalent radii plus 0.1 Å, and hollows of different stacking aren't told apart.", "search": "The learned potential PET-MAD began 18 scans and 40 guesses with the bonds half made, and refined the lowest, which it also tried at 24 other places. Another learned potential climbed from 32 copies of the lowest tops. DFT tried 3 of the lowest paths, and a lower one may exist. Moves between sites and conformers are taken to be faster than the step. One calculator jumped between all these structures, which is the likely cause of any warning on its trajectory's energy.", "known_errors": ["Against 15 barriers of small molecules on Ru, Rh, Ir and NiAl, derived from measurements (three are those of functionals that match molecular beams, one of them RPBE), the mean absolute error was 0.41 eV (46% of the mean size) in rev-vdW-DF2, 0.50 (55%) in r²SCAN+rVV10, 0.35 (39%) in optB88-vdW and 0.16 (18%) in RPBE. On average rev-vdW-DF2 put the 7 from the gas 0.56 eV (77%) too low, the 5 splittings on the surface 0.29 eV (31%) too low and the 3 recombinations 0.28 eV (22%) too high. In rev-vdW-DF2, 29 differences between them of over 0.2 eV (0.87 on average) were 58% off, and 86% had the right sign. So rev-vdW-DF2 missed our pass mark (0.2 eV and 25%, with differences under 50% off and 85% right in sign). RPBE met it. Trends between faces are barely tested. No measured case had a halogen, a precursor or a large ligand, or was on Mo or a silicide.", "A random 162 steps were searched again on PET-MAD alone, about three times as hard and from another seed. In rev-vdW-DF2 its top was over 0.1 eV lower (about 14% of a typical barrier) in 24, and that much higher in 11. Only 10 of the lower ones were converged saddles that lead to the products, and those were at most 0.5 eV lower.", "As a test of the program alone, VASP made r²SCAN+rVV10 single points on the same structures for 1099 steps of smaller fragments without spin. Its barriers differed from our DFT code's by a mean 0.004 eV (0.6% of their mean size), and by at most 0.03."], "outcome": "The top is a saddle that was converged on DFT's forces, with a negative curvature along its mode. DFT relaxations from its two sides gave the structures before and after it. Those could stop at 0.05 eV/Å, so either may be a shelf and no true minimum.", "top_above_the_reactants_eV": {"rev-vdW-DF2": 1.54, "r²SCAN+rVV10": 1.61, "optB88-vdW": 1.51, "RPBE": 1.54, "range": "0.10 eV, 6% of their mean size (0.10 eV without RPBE)"}, "reaction_energy_eV": {"rev-vdW-DF2": -0.48, "r²SCAN+rVV10": -0.61, "optB88-vdW": -0.51, "RPBE": -0.34, "range": "0.27 eV, 56% of their mean size (0.13 eV without RPBE)", "signs": "agree"}, "rates": {"about": "By transition-state theory, at kT/h over the highest in free energy of the top and the two sides, with no tunnelling, diffusion or count of equivalent paths. Where two fragments meet, a constant is per site, and is to be multiplied by both coverages. The adsorbate's atoms vibrate harmonically on a rigid slab, with imaginary modes and those under 50 cm⁻¹ raised to that, which understates the entropy of what is loosely bound.", "°C": [200, 300, 400], "forward": {"rev-vdW-DF2_zero_point_change_to_the_top_eV": -0.08, "rev-vdW-DF2_prefactor_over_the_top_at_300_°C_per_s": "3.8e+12", "log10_rate_constant_per_s": {"rev-vdW-DF2": [-3.0, -0.2, 1.7], "r²SCAN+rVV10": [-3.8, -0.9, 1.2], "optB88-vdW": [-2.7, 0.0, 1.9], "RPBE": [-3.0, -0.3, 1.7], "range": [1.1, 0.9, 0.7], "range_without_RPBE": [1.1, 0.9, 0.7]}}, "backward": {"rev-vdW-DF2_zero_point_change_to_the_top_eV": -0.03, "rev-vdW-DF2_prefactor_over_the_top_at_300_°C_per_s": "1.2e+13", "log10_rate_constant_per_s": {"rev-vdW-DF2": [-8.1, -4.4, -1.7], "r²SCAN+rVV10": [-10.3, -6.2, -3.3], "optB88-vdW": [-8.3, -4.5, -1.8], "RPBE": [-6.7, -3.2, -0.7], "range": [3.6, 3.0, 2.6], "range_without_RPBE": [2.2, 1.8, 1.6]}}}, "in_rev-vdW-DF2": {"apart": {"CH3C*": "C to 2 Si and 2 Zr", "CH3*": "C to 1 Si and 1 Zr; H to 1 Zr", "C*": "C to 2 Si and 2 Zr"}, "along_the_path": {"before": {"eV_against_the_top_on_the_structures_mesh": -1.58, "parting_C1–C2_Å": 1.56, "bonded": "C to 2 Si and 2 Zr"}, "top": {"eV_against_the_top_on_the_structures_mesh": 0.0, "parting_C1–C2_Å": 2.13, "bonded": "C to 2 Si and 2 Zr; C to 1 Si"}, "after": {"eV_against_the_top_on_the_structures_mesh": -1.25, "parting_C1–C2_Å": 3.05, "bonded": "C to 2 Si and 2 Zr; C to 1 Si"}}, "at_the_top": {"bonds_to_the_slab_Å": {"C1–Si(s)": [1.82, 1.85], "C1–Zr(s)": [2.37, 2.37], "C2–Si(s)": [2.18]}, "own_bonds_Å": {"C2–H3": 1.1, "C2–H4": 1.09, "C2–H5": 1.1}, "bader_charge_e": -2.19, "bader_charges_e": {"C1": -2.02, "C2": -0.31, "H3": 0.04, "H4": 0.06, "H5": 0.04}, "work_function_eV": {"clean": 4.95, "with_it": 4.42}, "d_band_centre_of_the_bonded_atoms_when_clean_eV": 1.29, "largest_move_of_a_slab_atom_Å": 0.25, "wavenumbers_cm-1": "477i 104 127 265 317 366 705 710 811 1122 1354 1401 2935 3050 3069", "structure_Å": "C1 0.00 0.00 0.12; C2 0.68 -0.45 2.09; H3 0.59 -1.48 2.47; H4 -0.22 0.11 2.36; H5 1.57 0.08 2.46; Zr(s) 1.26 1.41 -1.31; Zr(s) -0.83 -1.70 -1.31; Si(s) -1.47 0.98 -0.32; Si(s) 1.54 -1.03 0.18"}}, "run_times": ["a search for a fragment's poses with the learned potential PET-MAD (59 atoms): 135 s on 16 vCPUs (Intel Xeon).", "a search for a step's saddles with the learned potential PET-MAD (59 atoms): 604 s on 16 vCPUs (Intel Xeon).", "rev-vdW-DF2 search for a saddle and its ends in our DFT code, with the learned potential PET-MAD choosing the steps, 2 runs (59 atoms): 161 to 490 s each on 16 vCPUs (AMD EPYC, Intel Xeon).", "rev-vdW-DF2 relaxation of a slab in our DFT code (54 atoms): 18 s on 16 vCPUs (AMD EPYC).", "rev-vdW-DF2 single point on a slab in our DFT code, with a search for lower electronic states, 3 runs (54 to 59 atoms): 11 to 107 s each on 16 vCPUs (AMD EPYC).", "r²SCAN+rVV10 single point on a slab in our DFT code, with a search for lower electronic states, 2 runs (54 to 59 atoms): 105 to 128 s each on 16 vCPUs (Intel Xeon).", "optB88-vdW single point on a slab in our DFT code, with a search for lower electronic states, 2 runs (54 to 59 atoms): 30 to 50 s each on 16 vCPUs (AMD EPYC, Intel Xeon).", "RPBE single point on a slab in our DFT code, with a search for lower electronic states, 2 runs (54 to 59 atoms): 16 to 19 s each on 16 vCPUs (AMD EPYC).", "searches for saddles and their ends with a learned potential, and not DFT (59 atoms): 46 s on one shared H100.", "rev-vdW-DF2 force constants of an adsorbate by finite differences in our DFT code (59 atoms): 520 s on 16 vCPUs (Intel Xeon)."]}